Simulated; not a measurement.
{"formula": "Cu2Ti3Nb(PO4)6", "space_group": "R3", "property": "refractive index and optical absorption", "method": {"name": "r²SCAN+U by independent particles, moved to HSE06's gap, without excitons, local fields, phonons or spin–orbit coupling", "program": "dft", "known_error": "We have no test on magnets, and in our tests on 54 other crystals with direct gaps over 1.2 eV, it missed the refractive index measured below the gap by 3% on average."}, "notes": ["HSE06 can hold up moments and open a false gap in a compound that is really a metal, as many with one d electron or a mixed valence are.", "The onsets share the error of HSE06's gap. In our tests on seven magnetic oxides of Ti or V, HSE06's gap was 0.9 to 2.2 eV wider than the measured one.", "Coordinates of k are in the reciprocal axes of the conventional cell.", "The remaining notes are on the crystal's structure and ground state.", "r²SCAN binds monovalent Cu in oxides too weakly against divalent Cu and the metal, by about 0.1 eV for each Cu atom in our test against measurement. So it makes Cu₂O unstable against CuO and Cu, though the real one is stable.", "r²SCAN+U can choose the wrong magnetic order, or give one to a crystal that really has none.", "A U can give moments to a compound with one d electron that really has none, as it does the metal SrVO₃, and VO₂, whose ions really pair."], "caution": "Some of these results are doubtful; see the notes after them.", "structure": {"cell": {"a": 8.651, "c": 21.001}, "sites": [["Cu", "3a", 0, 0, 0.0004], ["Cu", "3a", 0, 0, 0.4974], ["Ti", "3a", 0, 0, 0.14], ["Ti", "3a", 0, 0, 0.3578], ["Ti", "3a", 0, 0, 0.6382], ["Nb", "3a", 0, 0, 0.8565], ["P", "9b", 0.0021, 0.715, 0.248], ["P", "9b", 0.0387, 0.3725, 0.4123], ["O", "9b", 0.0083, 0.2017, 0.6863], ["O", "9b", -0.0096, 0.8107, 0.1887], ["O", "9b", 0.0249, 0.1887, 0.4174], ["O", "9b", 0.0223, 0.832, 0.9167], ["O", "9b", 0.1456, 0.4779, 0.4722], ["O", "9b", 0.1497, 0.6736, 0.9748], ["O", "9b", 0.1639, 0.4835, 0.7468], ["O", "9b", 0.1678, 0.6978, 0.2429]], "relaxed_in": "r²SCAN+U (U = 1.4 eV on Ti)", "starting_structure": "a calculated one from the Materials Project"}, "values": {"refractive_index_at_long_wavelengths": 2.09, "electronic_permittivity": 4.41, "refractive_index_at_589_nm": 1.64, "refractive_index_at_589_nm_by_polarisation": {"across c": 1.81, "along c": 1.32}, "birefringence_at_long_wavelengths": 0.467, "birefringence_at_589_nm": 0.487, "abbe_number": null, "onset_of_direct_absorption_at_1_per_μm_eV": 1.18, "onset_above_band_gap_eV": 0.01, "onset_of_direct_absorption_at_10_per_μm_eV": 1.19, "direct_absorption_at_589_nm_per_μm": 9.9, "efficiency_of_an_ideal_solar_cell_0.5_μm_thick_by_direct_absorption_percent": 31.3}, "ground_state": {"method": "r²SCAN+U", "program": "dft", "energy_above_hull_meV_per_atom": 57, "magnetic_order": "ferromagnetic", "kind_of_order_is_decided_in_this_method": false}, "notes_on_the_results": {"notes": ["Every transition is moved up by 0.65 eV, which makes the least direct gap 1.18 eV, as in HSE06. That is also its band gap, to within 0.02 eV.", "The transition across r²SCAN+U's least direct gap, at a point near k = (0.06, 0.5, 0.67), is weak: its Kane energy 2|p|²/m is 0.04 eV, as a mean over polarisations (0.00 across c and 0.12 along c). No transition at that point up to 3.0 eV higher has a mean Kane energy of 1 eV. But absorption is strong just above that gap, so the transition across the least direct gap doesn't describe the edge.", "Up to 8 eV, the mean ε₂, smoothed by 0.1 eV, has 5 peaks, of which the lowest in energy and the most prominent are 3.3 at 1.3 eV, 1.5 at 2.0 eV, 3.8 at 5.0 eV and 2.2 at 6.8 eV.", "Light of 589 nm lies above the direct gap, so the index there is the real part of a complex one, which we haven't tested and which can change fast with the wavelength. The mean index doesn't rise from 656 nm to 486, where it is 1.85 and 1.68, so it has no Abbe number.", "The mean indices, the absorption, its onsets and the efficiency are from n and k averaged over the three principal polarisations, whose permittivities are the eigenvalues of the complex tensor. The electronic permittivity is the mean of those eigenvalues in the static limit, and so needn't be the mean index squared. At 589 nm the three polarisations have indices of 1.32, 1.81 and 1.81, and coefficients 4πk/λ of 24, 3.0 and 3.0 per μm. Where the polarisations differ much, a real film or powder can be far from their mean, depending on its grains' size and orientation.", "Sunlight (AM1.5G) offers 41.2 mA/cm² above the band gap of 1.17 eV, of which a film 500 nm thick on a mirror, with no reflection at its front, absorbs 38.7. With only the radiative loss of a perfect absorber with that gap, a film's efficiency would be 31.3%. That is as uncertain as the absorption near the edge.", "The shift exceeds the gap that it corrects, so the strength of the absorption near the edge is uncertain. Where that absorption is strong, the index is uncertain too, even at long wavelengths. In a magnet one shift for all transitions is crude, and those within an ion's own shell, which colour many such crystals, are missing.", "The remaining notes are on the crystal's structure and ground state.", "The magnetic order is undecided, since the lowest states are too close to rank with confidence. The spins lie 8.6 Å or more apart and hardly couple, so they would be paramagnetic at all but the lowest temperatures."]}, "run_times": {"this_property": ["HSE06 single point with band energies (36 atoms, 16 k-points, bands at 4 k-points, spin-polarised): 2.0 min on 16 vCPUs (AMD EPYC).", "r²SCAN+U single point with independent-particle optics (36 atoms, 98 k-points, 252 bands, k·p interpolation between the k-points, spin-polarised): 2.1 min on 16 vCPUs (AMD EPYC).", "r²SCAN+U single point with independent-particle optics (36 atoms, 98 k-points, 1 k-point for the optics, 65 empty bands, spin-polarised): 1.9 min on 16 vCPUs (AMD EPYC).", "Together these used 96 vCPU-minutes."]}}